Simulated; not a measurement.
{"property": "core-level binding energies and their shifts (XPS)", "surface": "Si(100)-(2×1), with one OH and one H on each dimer, and every OH on the same side of the row", "species": "HCHO (formaldehyde), after a reaction on the surface. Its O is bonded to 1 Si of the surface; its C is bonded to 1 Si of the surface. It has gone into one of the slab's bonds. Within the slab 1 Si–Si bond opened.", "structure_from": "r²SCAN+rVV10 in our DFT code relaxed it, after a search with a learned potential. That search was for the whole adsorbate and met this product on the way, so other products may lie lower, and the barrier to it wasn't calculated. In that functional it lies at -2.08 eV from the clean slab and the free adsorbate.", "series": ["Core levels of the products of the adsorption of aldehydes and ketones on Si(100)-(2×1), with one OH and one H on each dimer, and every OH on the same side of the row, changing the groups on the carbonyl", "Core levels of the products of the adsorption of HCHO on Si(100), changing how the surface is ended"], "slab": "The slab was cut from the bulk crystal, with 7 atomic layers and an H-capped back. The lowest 2 layers and their H are held. The best arrangements from annealing with the learned potential PET-MAD-S were at most 0.01 eV lower in DFT. Here its cell has 56 Si, 26 H, 5 O and C in all, on 1.18 nm², which makes 0.85 of the added species per nm². The clean face is metastable, as a rearranged form of a slab of 84 atoms lies about 0.8 eV lower in r²SCAN+rVV10.", "definition": "A binding energy is the energy that takes one electron out of that atom's core shell, with the other electrons relaxed and the nuclei held, as in the main line of an X-ray photoelectron spectrum (XPS). It counts from the clean face's vacuum level, with the substrate's own lines held where they are on the clean face, as spectra are aligned in practice. A measured spectrum counts from the sample's Fermi level, and so lies several eV lower, so it's the distances between the lines here, the substrate's included, that compare with one. A shift is this line less the other, so that a positive one is a higher binding energy. Its initial-state part is the change in the depth of the shell's Kohn–Sham level without a hole, and its final-state part is the rest, which is negative where the hole is better screened. Satellites, multiplets and vibrations are left out.", "method": "Plane-wave PAW DFT in VASP 6.6.1, in r²SCAN, HSE06 and PBEsol, all on that one structure, with a cutoff of 450 eV, real-space projectors, Gaussian smearing of 0.05 eV, a shifted 2×2 mesh, and the Coulomb kernel cut off across the vacuum. The PAW files are Si_GW, H, O and C. Each energy is the difference of two self-consistent total energies, with and without the hole (ΔSCF). The hole is spherical and has no spin, and the rest of the core is frozen. The runs have no spin. The electron leaves the slab. Our own classical correction turns the thin slab, with a hole in every cell, into a thick solid with one hole. It treats the hole as a charge in a layered dielectric (after Komsa and Pasquarello, Phys. Rev. Lett. 110, 095505, 2013), whose permittivity is the slab's own answer to a field in r²SCAN. With a hole the bands' fillings are held, with few or no empty bands, so VASP's warnings of too few bands and of their order are expected. The energy is minimised until a step gains under 3 meV, or for at most 16 steps (twice, if those still gain over 30), in PBEsol from the ground state's orbitals, and then in each other functional from the last one's. That aims at the state which grows out of the ground state, though where the hole pulls an empty level down, electrons can drift into it. HSE06 took one point of that mesh, plus r²SCAN's change from there to the whole mesh. Charges are Bader's, from critic2, and count the hole's own. They're only a rough guide to a shift, since a hole makes its atom's basin swell, and the border between two atoms of one element moves easily. So a species' gain of Bader electrons overstates what the hole draws from the slab, most of all where its atom is bonded to the surface. A bond here is a distance within about 0.4 Å of the sum of two covalent radii.", "scale": "The calculation gives only differences, so each functional is made to match one measured line of each element, which no shift depends on: O 1s at 539.9 eV in H2O gas (as given by Ozaki et al., 2016); C 1s at 290.84 eV in CH4 gas (as given by Wang and Chong, 2025); Si 2p3/2 at 107.1 eV in SiH4 gas (our estimate from the 107.3 eV that Ozaki et al., 2016 give for Si 2p, which we take for the doublet's centre).", "known_errors": "Our lab check was on bare and ended faces of Si, Ge, diamond and SiC, small organic molecules on Si and Ge, and bare III–V faces. r²SCAN missed 31 measured shifts between two lines of one element in one sample by 0.12 eV on average, or 25% of their mean size (HSE06 by 0.12 eV and PBEsol by 0.14 eV), and by 0.6 at most, and had the right sign in 24 of the 25 of 0.2 eV or more. It missed 6 distances between lines of unlike elements by 0.17 eV on average, or 0.06% (HSE06 by 0.16 eV and PBEsol by 0.24 eV), and by 0.3 at most. In a change of those from one species or surface to another it missed by 0.23 eV, or 25% of the changes' mean size. That met our own marks. On the molecules by which we chose the PAW files, r²SCAN's shifts differed on average from those of all-electron PySCF, whose whole core relaxes, by 0.03 eV for O (2%; 8 molecules; 0.05 eV in the final-state part alone), 0.05 eV for C (1%; 10 molecules; 0.03 eV in the final-state part alone) and 0.18 eV for Si (7%; 6 molecules; 0.11 eV in the final-state part alone). In tests on a few insulators and semiconductors, a line moved by 0.03 eV on average and 0.16 at most with the holes twice as far apart, at the same coverage (21 holes, in PBEsol); by 0.03 eV on average and 0.10 at most with a thicker slab (9 holes, in PBEsol); by 0.01 eV on average and 0.08 at most with a finer k-mesh (15 holes, in PBEsol); by 0.03 eV on average and 0.13 at most with a cutoff of 600 eV and exact projectors (9 holes, in r²SCAN). No shift of a surface species from a free molecule was checked against measurements, and such a one also has the error of the face's vacuum level. The lines are for this coverage, and include the field of the species in the other cells. In three PBEsol tests outside metals, a quarter of the coverage moved a line by 0.14 to 0.37 eV, or 14 to 27% of the species' change to the vacuum level. A line also depends on its structure: bonds 0.02 Å shorter moved one molecule's Hf 4f by 0.22 eV.", "substrate": {"about": "Its own lines are of a hole on one atom near the clean slab's middle, which is only 6 Å under its outermost atoms, moved by their initial-state shifts to the mean of that element's atoms there.", "binding_energy_eV": {"Si 2p3/2": {"r²SCAN": 103.57, "HSE06": 103.68, "PBEsol": 103.71}}, "standard_deviation_of_those_atoms'_levels_in_r²SCAN_eV": {"Si": 0.15}, "electronic_permittivity_in_the_slab's_middle_in_r²SCAN": 11.1, "change_of_the_vacuum_level_from_the_clean_face's_in_r²SCAN_eV": -0.11}, "lines": [{"line": "O 1s", "atom": "O1", "which_is": "O in CH2O, bonded to C, and to Si of the surface", "atoms_like_it_with_itself": 1, "bond_lengths_ang": {"C": [1.42], "surface Si": [1.64]}, "height_over_the_clean_face's_outermost_heavy_atom_ang": -0.3, "binding_energy_eV": {"r²SCAN": 536.28, "HSE06": 536.23, "PBEsol": 536.33}, "shifts": [{"from": "free HCHO's O bonded to C", "eV": {"r²SCAN": -3.17, "HSE06": -3.2, "PBEsol": -3.28}, "initial-state_part_in_r²SCAN_eV": -0.17, "final-state_part_in_r²SCAN_eV": -3.0}], "in_r²SCAN": {"bader_charge_without_and_with_the_hole_e": [-1.4, -0.81], "species'_gain_of_bader_electrons_with_the_hole": 0.33, "correction_for_the_hole's_images_already_included_eV": 2.52}}, {"line": "C 1s", "atom": "C2", "which_is": "C in CH2O, bonded to 2 H and O, and to Si of the surface", "atoms_like_it_with_itself": 1, "bond_lengths_ang": {"H": [1.09, 1.1], "O": [1.42], "surface Si": [1.92]}, "height_over_the_clean_face's_outermost_heavy_atom_ang": 0.0, "binding_energy_eV": {"r²SCAN": 290.18, "HSE06": 290.23, "PBEsol": 290.16}, "shifts": [{"from": "free HCHO's C bonded to 2 H and O", "eV": {"r²SCAN": -4.45, "HSE06": -4.44, "PBEsol": -4.43}, "initial-state_part_in_r²SCAN_eV": -1.18, "final-state_part_in_r²SCAN_eV": -3.27}], "in_r²SCAN": {"bader_charge_without_and_with_the_hole_e": [-0.1, -0.78], "species'_gain_of_bader_electrons_with_the_hole": 0.37, "correction_for_the_hole's_images_already_included_eV": 2.58}}, {"line": "Si 2p3/2", "atom": "Si3", "which_is": "surface Si bonded to O and 2 Si, and to O of the species", "atoms_like_it_with_itself": 1, "bond_lengths_ang": {"O": [1.65], "Si": [2.34, 2.37], "species O": [1.64]}, "height_over_the_clean_face's_outermost_heavy_atom_ang": -1.4, "binding_energy_eV": {"r²SCAN": 105.26, "HSE06": 105.34, "PBEsol": 105.21}, "shifts": [{"from": "the substrate's own line", "eV": {"r²SCAN": 1.69, "HSE06": 1.66, "PBEsol": 1.5}, "initial-state_part_in_r²SCAN_eV": 0.9, "final-state_part_in_r²SCAN_eV": 0.79}], "in_r²SCAN": {"bader_charge_without_and_with_the_hole_e": [1.62, 0.88], "correction_for_the_hole's_images_already_included_eV": 2.37}}, {"line": "Si 2p3/2", "atom": "Si4", "which_is": "surface Si bonded to H and 2 Si, and to C of the species", "atoms_like_it_with_itself": 1, "bond_lengths_ang": {"H": [1.5], "Si": [2.34, 2.36], "species C": [1.92]}, "height_over_the_clean_face's_outermost_heavy_atom_ang": -1.4, "binding_energy_eV": {"r²SCAN": 104.03, "HSE06": 104.11, "PBEsol": 104.08}, "shifts": [{"from": "the substrate's own line", "eV": {"r²SCAN": 0.46, "HSE06": 0.43, "PBEsol": 0.37}, "initial-state_part_in_r²SCAN_eV": -0.05, "final-state_part_in_r²SCAN_eV": 0.51}], "in_r²SCAN": {"bader_charge_without_and_with_the_hole_e": [1.26, -0.02], "correction_for_the_hole's_images_already_included_eV": 2.38}}], "agreement_of_the_functionals": {"shifts_whose_sign_they_agree_on": 4, "shifts_whose_sign_they_disagree_on": 0, "their_mean_span": "0.10 eV, or 4% of the shifts' mean size"}, "clean_face's_top_atoms'_binding_energies_in_r²SCAN_eV": ["O bonded to H and Si, 0.0 Å deep: 536.60", "Si bonded to O and 3 Si, 1.5 Å deep: 104.55", "Si bonded to H and 3 Si, 1.5 Å deep: 103.77", "Si bonded to 4 Si, 2.8 Å deep: 103.48"], "structure": {"about": "In Å, with z along the outward normal. The atoms with lines are numbered, and the rest of the species and the slab's nearest atoms follow.", "cell_ang": [[10.872, 0.0, 0.0], [0.0, 10.872, 0.0], [0.0, 0.0, 22.0]], "atoms": ["O1 0.00 0.00 0.00", "C2 1.26 -0.60 0.26", "Si3 -0.66 0.98 -1.15", "Si4 2.10 -1.61 -1.14", "H 1.97 0.17 0.60", "H 1.11 -1.28 1.10", "H 3.04 -2.52 -0.42", "O -1.73 1.95 -0.35", "H -1.37 2.63 0.23", "Si -2.01 -0.35 -2.52", "Si 3.42 -0.23 -2.50", "Si 0.67 -2.94 -2.45", "Si 0.78 2.35 -2.44", "H 4.67 1.20 0.13", "H -2.85 -1.16 0.76", "Si 4.30 1.58 -1.27", "O 2.11 3.72 0.29"]}, "run_times": ["the ground state of a slab in VASP, in PBEsol and then r²SCAN, with its answer to a field (88 atoms): 491 s on 16 vCPUs (Intel Xeon).", "the ground state of a slab in VASP, in PBEsol and then r²SCAN and then HSE06 (88 atoms): 560 s on 16 vCPUs (AMD EPYC).", "a core hole of a slab in VASP, in PBEsol and then r²SCAN, 4 runs (88 atoms): 223 to 312 s each on 16 vCPUs (AMD EPYC, Intel Xeon).", "a core hole of a slab in VASP, in PBEsol and then r²SCAN and then HSE06, 4 runs (88 atoms): 285 to 492 s each on 16 vCPUs (AMD EPYC, Intel Xeon)."]}